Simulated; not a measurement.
{"formula": "CaHfIrO6", "space_group": "P-31c", "property": "effective masses", "method": {"name": "r²SCAN without spin–orbit coupling or phonons, as the bare bands' conductivity masses, averaged over each edge's carriers at 300 K", "program": "The DFT code and BoltzTraP2 26.3.1"}, "notes": ["A carrier's mass is the harmonic mean over directions.", "The distance to the next band is the least at one k-point, among the states within 0.1 eV of the edge.", "The masses are averaged over magnetic domains.", "Spin–orbit coupling on its heavy atoms can change the masses markedly.", "The moments are held in their order, which a real crystal may have lost at 300 K. Another order, even of nearly the same energy, can halve or double a heavy mass.", "The remaining notes are on the crystal's structure and ground state.", "With spin–orbit coupling a gap in r²SCAN is usually too narrow, so it needn't be nearer the real one than the gap without.", "The magnetic orders were compared without spin–orbit coupling, which is strong on Ir, and can change which is lowest.", "r²SCAN can choose the wrong magnetic order, or give one to a crystal that really has none."], "caution": "Some of these results are doubtful; see the notes after them.", "values": {"electron_mass_mₑ": 3.9, "electron_masses_by_direction_mₑ": {"in the ab plane": 3.2, "along c": 7.0}, "electron_density_of_states_mass_mₑ": 4.6, "effective_density_of_conduction_states_at_300_K_per_cm3": 2.5e+20, "distance_to_the_next_conduction_band_of_its_spin_eV": 0.0, "hole_mass_mₑ": 4.5, "hole_masses_by_direction_mₑ": {"in the ab plane": 3.8, "along c": 7.1}, "hole_density_of_states_mass_mₑ": 4.3, "effective_density_of_valence_states_at_300_K_per_cm3": 2.2e+20, "distance_to_the_next_valence_band_of_its_spin_eV": 0.0}, "structure": {"cell": {"a": 5.295, "c": 9.89}, "sites": [["Ca", "2b", 0, 0, 0], ["Hf", "2c", "1/3", "2/3", 0.25], ["Ir", "2d", "2/3", "1/3", 0.25], ["O", "12i", 0.0209, 0.3739, 0.6412]], "relaxed_in": "r²SCAN", "starting_structure": "a calculated one from the Alexandria database"}, "ground_state": {"method": "r²SCAN", "program": "dft", "energy_above_hull_meV_per_atom": 69, "magnetic_order": "antiferromagnetic", "kind_of_order_is_decided_in_this_method": false}, "notes_on_the_results": {"notes": ["The gap of these bands, 0.82 eV, is well under HSE06's, 2.00, so their edges may be other states than the real ones, or have other shapes.", "The magnetic cell is twice as large as the crystal's primitive cell. That folds the bands, so the next band can be the same one, brought from another wavevector.", "The remaining notes are on the crystal's structure and ground state.", "The magnetic order is undecided, since the states that were compared may fill their orbitals differently.", "The ground state's band edges weren't searched for again with spin–orbit coupling, so its gap with that may be too wide.", "Without a U, the gap in r²SCAN of a compound with moments on an open d shell can be several times too narrow."], "on_the_method": {"known_error": "We have no test on magnets or on bands as narrow as its electrons' and holes', whose masses depend strongly on the functional, and whose real carriers often hop as small polarons."}}, "run_times": {"this_property": ["r²SCAN single point with band energies, 5 runs (36 atoms, 90 k-points, spin-polarised): from 44 s (bands at 38 k-points) to 3.2 min (bands at 261 k-points) on 16 vCPUs (AMD EPYC), summing to 12 min.", "BoltzTraP2, band interpolation and Boltzmann transport (36 atoms, 24 bands, 518 irreducible k-points): 8 s on 4 vCPUs (AMD EPYC).", "Together these used 3.1 vCPU-hours."]}}